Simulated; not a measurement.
{"formula": "Bi2Te3", "space_group": "R-3m", "property": "a dopant's or impurity's charge states, levels and formation energy", "of": {"defect": "interstitial Pd"}, "series": ["Guests between the atoms in Bi2Te3 (R-3m)", "Pd between the atoms in different crystals"], "results": {"r²SCAN+rVV10": {"method": {"name": "r²SCAN+rVV10 supercell at one k-point, searched from several starting structures in PBEsol, corrected for its size, and set against HSE06's band edges, with the energies of the states that are stable or nearly so from a larger supercell of 95 atoms at four k-points", "program": "VASP 6.6.1 for the supercells and the alignment of the band edges, and our DFT code for the host's permittivities, gap in HSE06 and competing phases, with our own scripts for the search, the relaxations and the size correction", "known_error": "As it's run here, against 10 measured levels of interstitials (all in Si or Ge), this method was 0.08 eV off on average, or 7% of the gap (18% at worst), where guessing mid-gap is 27% off. Any that it didn't find in the gap (2) count as at its edge. That passed our mark. As it's run here, against 33 measured levels of 4d and 5d metals on a site (21 in Si or Ge), this method was 0.18 eV off on average, or 14% of the gap (35% at worst), and mostly too high, where guessing mid-gap is 26% off. Any that it didn't find in the gap (5) count as at its edge. That passed our mark. For impurities of all sorts it missed our pass mark in Ge, since it lacked over a fifth of the levels and it often mistook the change from one guest to another: 29 levels were 24% of the gap off on average, and mostly too high. The tests of the method as it's run here weren't blind: the calculation, and our rules for which values count, were refined after results on those cases had been seen, though nothing was fitted to them. Formation energies were checked only for 8 interstitial 3d metals in Si, and were 0.43 eV (16%) from measured ones on average, and mostly too low.", "formation_energies": "They are VASP's, all lowered by 0.03 eV, which is our DFT code's difference from it on single points at a charge of 0, each with its own elements. That is because VASP's PAW files here are lighter."}, "values": {"host_band_gap_in_HSE06_eV": 0.84, "stable_charges": [0], "further_charges_may_be_stable": true, "transition_levels": [], "formation_energy_with_fermi_level_at_valence_band_top_eV": {"0": 0.81}, "formation_energy_with_fermi_level_in_mid_gap_eV": 0.81, "growth_for_these_energies": {"favours_the_defect": "most", "chemical_potentials_from_elements_at_0_K_eV": {"Pd": -0.54}, "in_equilibrium_with": ["solid PdTe₂ from the Materials Project", "solid BiPdTe from the Materials Project"]}}, "bader_charges": {"method": "Bader's partition of r²SCAN+rVV10's density in our DFT code, on VASP's structures and spins, in units of e. They are usually much smaller than formal charges.", "by_the_cell's_charge": {"0": {"guest": -0.29, "nearest_neighbours": [{"element": "Bi", "count": 3, "mean_charge": 0.73, "in_the_perfect_crystal": 0.74}, {"element": "Te", "count": 4, "mean_charge": -0.33, "in_the_perfect_crystal": -0.42}]}}}, "second_code": {"method": "Our DFT code repeated the stable states in r²SCAN+rVV10 as single points on VASP's structures and spins, with its own PAW files and its own energies of the elements. It then searched each for a lower electronic state, with the spin free and the atoms held. The structures, the band edges, any change in a larger supercell and any hydrogen-like estimate are taken from the first calculation, so those aren't checked.", "formation_energy_from_the_elements_in_mid_gap": {"VASP_eV": 0.29, "dft_eV": 0.27, "difference_as_percent": -8.9}, "search_by_charge": {"0": "It found no state more than 0.05 eV lower."}}}, "HSE06": {"method": {"name": "HSE06 supercell at one k-point, with the atoms relaxed from where r²SCAN+rVV10 left them after a search in PBEsol, and corrected for its size, with r²SCAN+rVV10's changes of energy in a larger supercell of 95 atoms at four k-points", "program": "Our DFT code, after the semilocal runs in VASP 6.6.1, with our own scripts for the search, the relaxations and the size correction", "known_error": "As it's run here, against 9 measured levels of interstitials (all in Si or Ge), this method was 0.13 eV off on average, or 12% of the gap (28% at worst), where guessing mid-gap is 26% off. Any that it didn't find in the gap (2) count as at its edge. That missed our pass mark, since it lacked over a fifth of the levels. It gave no value for 1 more. As it's run here, against 33 measured levels of 4d and 5d metals on a site (21 in Si or Ge), this method was 0.12 eV off on average, or 10% of the gap (32% at worst), and mostly too high, where guessing mid-gap is 26% off. Any that it didn't find in the gap (6) count as at its edge. That passed our mark. For impurities of all sorts it missed our pass mark in Ge, since it lacked over a fifth of the levels and it often mistook the change from one guest to another: 30 levels were 24% of the gap off on average, and mostly too high. The tests of the method as it's run here weren't blind: the calculation, and our rules for which values count, were refined after results on those cases had been seen, though nothing was fitted to them."}, "values": {"host_band_gap_eV": 0.86, "stable_charges": [0], "further_charges_may_be_stable": true, "transition_levels": []}}, "DD-RSH-CAM": {"method": {"name": "DD-RSH-CAM supercell at one k-point, with the atoms relaxed from where r²SCAN+rVV10 left them after a search in PBEsol, and corrected for its size, with r²SCAN+rVV10's changes of energy in a larger supercell of 95 atoms at four k-points", "program": "Our DFT code, after the semilocal runs in VASP 6.6.1, with our own scripts for the search, the relaxations and the size correction", "known_error": "As it's run here, against 9 measured levels of interstitials (all in Si or Ge), this method was 0.23 eV off on average, or 20% of the gap (54% at worst), and mostly too high, where guessing mid-gap is 26% off. Any that it didn't find in the gap (2) count as at its edge. That missed our pass mark, since it lacked over a fifth of the levels. It gave no value for 1 more. As it's run here, against 31 measured levels of 4d and 5d metals on a site (21 in Si or Ge), this method was 0.17 eV off on average, or 13% of the gap (32% at worst), and mostly too high, where guessing mid-gap is 25% off. Any that it didn't find in the gap (6) count as at its edge. That passed our mark. It gave no value for 2 more. For impurities of all sorts it missed our pass mark in Ge, since it lacked over a fifth of the levels and it often mistook the change from one guest to another: 30 levels were 23% of the gap off on average, and mostly too high. The tests of the method as it's run here weren't blind: the calculation, and our rules for which values count, were refined after results on those cases had been seen, though nothing was fitted to them."}, "values": {"host_band_gap_eV": 0.7, "stable_charges": [0], "further_charges_may_be_stable": true, "transition_levels": []}}}, "formation_energy_from_the_elements_in_mid_gap": {"about": "The guest comes from its element at 0 K, and any atom that it replaces returns to its own, so no compound limits their chemical potentials. The Fermi level is in the middle of HSE06's gap, and each method has its own lowest charge there. The elements have r²SCAN's structures and magnetic orders in each method, but for weak moments and moves worth under 0.05 eV, and any change that r²SCAN found in a larger supercell is added in each. Unless it's noted otherwise, the r²SCAN and rev-vdW-DF2 values are VASP's, shifted by our DFT code's difference from it on single points in r²SCAN. The HSE06 value comes from the same code and supercells as its levels, with no dispersion forces. The rev-vdW-DF2 value comes from single points in VASP on r²SCAN's structures and spins, at each charge within 0.5 eV of the lowest in r²SCAN. HSE06's and rev-vdW-DF2's formation energies haven't been checked against measurements. HSE06's value rests on elemental Pd, and a hybrid is poorly suited to a metal with partly filled d bands.", "r²SCAN+rVV10": {"program": "VASP, shifted towards our DFT code", "charge": 0, "energy_eV": 0.27}, "HSE06": {"program": "our DFT code", "charge": 0, "energy_eV": -0.15, "by_charge_with_fermi_level_at_valence_band_top_eV": {"0": -0.15}}, "rev-vdW-DF2": {"program": "VASP, shifted towards our DFT code", "charge": 0, "energy_eV": 0.21}, "agreement": {"on_the_sign": "they disagree", "spread_eV": 0.42, "spread_as_percent_of_the_mean_size": 200}}, "explaining_quantities": {"about": "These are for the first supercell, and the charges that came out stable, except those whose energy is only an estimate. Each functional relaxes from the last one's structure, and stops once it's predicted to gain under 8 meV more (16 in r²SCAN, after its first step), so distances may be a few hundredths of an Å off its own minimum, or still the last one's. One k-point can split bonds that should be equal, by as much as 6% for a soft centre in a narrow gap, and so a splitting of that size doesn't show a real distortion. A guest's move off its site may be false too. Orbitals are Kohn–Sham ones at the supercell's one k-point, which misses the band edges, and count from that functional's own valence-band top with no correction for the cell's charge, so they aren't transition levels. The nearest atoms needn't all be bonded.", "host_band_edges_on_r²SCAN+rVV10's_structure_with_the_mean_potentials_aligned": {"r²SCAN+rVV10": {"valence_band_top_eV": 0.0, "conduction_band_bottom_eV": 0.66}, "HSE06": {"valence_band_top_eV": -0.18, "conduction_band_bottom_eV": 0.66}}, "host_static_permittivity_in_r²SCAN_principal_values": [23.5, 102.9, 102.9], "r²SCAN+rVV10": {"moments_and_shares": "within VASP's atomic spheres", "by_charge": {"0": {"no_atom_moved_in_this_functional": true, "nearest_atoms_Å": {"Te": [2.66, 2.69, 2.73, 2.75], "Bi": [2.95, 3.12, 3.13]}, "largest_move_of_a_host_atom_Å": 0.21, "the_cell's_moment_μB": 0, "highest_filled_orbital": {"eV": -0.2, "percent_on_the_guest": 16}, "lowest_empty_orbital": {"eV": 1.13, "percent_on_the_guest": 2}}}}, "HSE06": {"moments_and_shares": "Hirshfeld's and Voronoi's, in our DFT code", "by_charge": {"+2": {"is_settled": false, "nearest_atoms_Å": {"Te": [2.84, 2.84, 2.85, 2.85, 2.87, 2.87], "Bi": [3.33, 3.34]}, "largest_move_of_a_host_atom_Å": 0.16, "the_cell's_moment_μB": 2, "moment_on_the_guest_μB": 0.57, "highest_filled_orbital": {"eV": -0.23, "percent_on_the_guest": 7}, "lowest_empty_orbital": {"eV": 0.28, "percent_on_the_guest": 22}}, "+1": {"is_settled": false, "nearest_atoms_Å": {"Te": [2.83, 2.84, 2.89, 2.89, 2.9, 2.93], "Bi": [3.26, 3.28]}, "largest_move_of_a_host_atom_Å": 0.12, "the_cell's_moment_μB": 1, "moment_on_the_guest_μB": 0.36, "highest_filled_orbital": {"eV": -0.17, "percent_on_the_guest": 9}, "lowest_empty_orbital": {"eV": 0.45, "percent_on_the_guest": 26}}, "0": {"no_atom_moved_in_this_functional": true, "nearest_atoms_Å": {"Te": [2.67, 2.68, 2.73, 2.79], "Bi": [2.95, 3.13, 3.13]}, "largest_move_of_a_host_atom_Å": 0.21, "the_cell's_moment_μB": 0, "highest_filled_orbital": {"eV": -0.2, "percent_on_the_guest": 8}, "lowest_empty_orbital": {"eV": 1.41, "percent_on_the_guest": 1}}}}, "DD-RSH-CAM": {"moments_and_shares": "Hirshfeld's and Voronoi's, in our DFT code", "by_charge": {"+1": {"is_settled": false, "nearest_atoms_Å": {"Te": [2.84, 2.84, 2.89, 2.89, 2.91, 2.93], "Bi": [3.26, 3.27]}, "largest_move_of_a_host_atom_Å": 0.11, "the_cell's_moment_μB": 1, "moment_on_the_guest_μB": 0.43, "highest_filled_orbital": {"eV": -0.28, "percent_on_the_guest": 4}, "lowest_empty_orbital": {"eV": 0.41, "percent_on_the_guest": 27}}, "0": {"nearest_atoms_Å": {"Te": [2.66, 2.7, 2.74, 2.77], "Bi": [2.95, 3.13, 3.14]}, "largest_move_of_a_host_atom_Å": 0.21, "the_cell's_moment_μB": 0, "highest_filled_orbital": {"eV": -0.26, "percent_on_the_guest": 6}, "lowest_empty_orbital": {"eV": 1.23, "percent_on_the_guest": 1}}}}}, "structure": {"host": {"relaxed_in": "r²SCAN+rVV10", "relaxed_by": "our DFT code", "cell": {"a": 4.395, "c": 31.38}, "sites": [["Bi", "6c", 0, 0, 0.3984], ["Te", "3a", 0, 0, 0], ["Te", "6c", 0, 0, 0.2137]], "starting_structure": "a measured one from the Crystallography Open Database"}, "defect_in_r²SCAN+rVV10": {"supercell_vectors_Å": [[-10.987, 3.806, 0.0], [-2.197, 6.344, -10.46], [-2.197, -8.881, -10.46]], "the_16_nearest_atoms_from_the_guest_by_charge_Å": {"0": [["Te", 2.27, 1.39, -0.08], ["Te", -0.13, -2.68, -0.02], ["Te", -2.39, 1.32, -0.09], ["Te", -0.08, 0.08, 2.75], ["Bi", 2.04, -1.18, -1.77], ["Bi", -0.06, 2.55, -1.81], ["Bi", -2.24, -1.21, -1.81], ["Te", -0.09, 0.06, -3.94], ["Te", 4.29, -2.51, -0.13], ["Te", 2.14, -3.71, 2.69], ["Bi", 2.15, -1.23, 4.43], ["Te", -0.07, 5.09, -0.12], ["Te", -2.26, -3.71, 2.73], ["Te", 4.37, 0.11, 2.73], ["Te", -4.5, -2.53, -0.12], ["Bi", -0.04, 2.66, 4.43]]}}}, "notes": {"on all the methods": ["Charges from +4 to 0 were calculated, in a supercell of 50 atoms whose images lie 11.6 Å apart. There, at one mean-value k-point, away from Γ, VASP relaxed 140 defect structures with PBEsol, and then, with r²SCAN+rVV10, the best at each charge that the defect held. A relaxation stops, often at its first step in the second functional, once it is predicted to gain under 4 meV more in the first or 8 meV in the second (16 after its first step), and that gain is counted. One that runs out of steps may have up to 50 meV left. The size correction (after Kumagai and Oba) uses a static permittivity of 23 to 103 by axis. Of the structures in PBEsol, 108 began from random places, at charges of +4, +3, +2, +1 and 0, and 15 of these came to no usable end. An earlier best structure at each such charge was also relaxed further in PBEsol, towards a tolerance of 0.2 meV. Where PBEsol left other forms near the best there, the lowest few were relaxed in r²SCAN+rVV10 too. Last, four in PBEsol began from the best structure of a nearby charge. That stage found no clearly lower state that is counted.", "Only its likeliest places and some random ones were calculated, so a lower one may have been missed.", "A guest that takes a host atom's site, and leaves that atom between the others, can count as this defect too, but the search often misses such forms. The values aren't compared with those of the two as separate defects, which may cost less.", "Only the nearest neighbours are listed, so longer bonds may be left out.", "Every value leaves out spin–orbit coupling, which in r²SCAN+rVV10 narrows the host's gap by 0.60 eV (88%).", "The host was relaxed with its symmetry kept. On a coarser k-mesh that both codes took, VASP's gap with the supercell's PAW files differs from our DFT code's in HSE06 by −0.060 eV (−7.1%), and in DD-RSH-CAM by −0.023 eV (−3.4%). The conduction-band bottom is set by our DFT code's gap, so depths below it from VASP's cells would change by as much against VASP's own.", "DD-RSH-CAM's share of exact exchange comes from the electronic permittivity in r²SCAN, and wasn't made self-consistent.", "Spin–orbit coupling closes the host's gap in r²SCAN, or nearly does, and may invert its bands, so that gap's change may understate how far the edges move.", "The search can still miss a lower structure. In 91 settled defects of a random sample, twelve further random starting structures at each charge that they held lowered the least energy at some Fermi level by over 0.1 eV in 11, in r²SCAN's first supercell. The median of those falls was 0.4 eV (17% of the gap), and the largest 1.9 eV. Counting unstable charges too, 27 of 424 states fell by over 0.1 eV. This record's search had one more round than was tested there, and how often that still misses a structure wasn't measured.", "To scale any error here, 0.1 eV is 12% of this crystal's gap in HSE06. The tests and other runs of ours that the methods' notes cite mostly used earlier builds of the programs."], "on r²SCAN+rVV10": ["Aligned by the mean electrostatic potential, HSE06's valence-band top lies 0.18 eV below r²SCAN+rVV10's, and its conduction-band bottom level with r²SCAN+rVV10's, whose gap is 0.66 eV with the supercell's settings. Unless it is said below, a deep level stays put while those edges move, so its depth changes by that edge's shift.", "With r²SCAN+rVV10, VASP also relaxed the states that are stable or nearly so in a larger supercell, of 95 atoms whose images lie 15.2 Å apart, and corrected them likewise. That changed their energies by +0.07 eV at +1 and +0.02 eV at 0. In that cell they and the perfect crystal were last relaxed with four k-points in place of one, which by itself changed their energies by up to 0.02 eV, except that a state with a trapped or a widely spread carrier kept one, and takes that change from a state without it. The results include those changes, while the structures are the first cell's. Any other charge takes the change of the nearest one that was repeated. Counting from the valence-band top, the first cell alone gave no level in the gap.", "The defect is neutral at every Fermi level, with no level in the gap. No positive state was found to be stable in the gap (though the crossing (+1/0) lies only 0.06 eV inside the valence band).", "At a charge of 0, it has 4 Te at 2.66 to 2.75 Å and 3 Bi at 2.95 to 3.13 Å.", "At a charge of +4 it or the atoms near it can rearrange, but the best such structure that was found misses being stable by 0.65 eV where it comes nearest: it has 6 Te at 2.78 to 2.83 Å.", "From its element at 0 K, whatever else that would form, it costs 0.54 eV less.", "Where Pd has a partly filled d or f shell, its levels are less sure, since r²SCAN misplaces such a shell. No run was made at a negative charge, since the search stops where PBEsol shows no level of the defect's own for more electrons, so such a state isn't ruled out. At a charge of +1 the defect misses being stable only because an empty level with a wide orbital is taken to move with the valence-band top. If that level is really the defect's own, the defect may turn positive in the gap after all.", "These further numbers aren't settled. A state at a charge of +2 isn't counted, since a carrier is too loosely held for this method to be trusted on its energy. If it is counted, then by r²SCAN+rVV10's own states, at +4, +3, +2, +1 and 0, (+2/0) lies 0.01 eV above the valence-band top. A carrier in a wide orbital is counted from its band edge there, and moves with it from r²SCAN to HSE06. The energy of so spread a hole depends on the cell. At its one k-point, the perfect crystal's highest filled level lies 0.31 eV below the valence-band top.", "These numbers aren't settled, and are only for information. With the Fermi level at the valence-band top, the formation energy came out at 1.46 eV at a charge of +4 and 0.87 eV at +1.", "At a charge of +3, where it isn't stable, the last carriers may be the band's own, which only so small a cell holds near the defect.", "The chemical potentials rest on energies at 0 K in r²SCAN+rVV10, by our DFT code, of the elements, the host and any competing phases, each relaxed within its symmetry and searched for lower magnetic states in small cells. Those phases were picked from lists of known and predicted crystals by earlier calculations and learned potentials' estimates, so one may have been missed. Unmeasured cells that seem to be only the host with a little of the guest weren't counted."], "on HSE06": ["Our DFT code then relaxed the perfect cell and seven of the defect's structures in HSE06, on the same lattice but without dispersion forces. The perfect cell's atoms moved by up to 0.03 Å, which gained 0.03 eV, and the defect's structures were given the same moves beforehand. The valence-band top and the gap of 0.86 eV are HSE06's by our DFT code for the crystal's own cell, whose atoms were relaxed likewise, but on a k-mesh and with its symmetry kept. That widened the gap by 0.02 eV.", "A charge of +1 or +2 isn't counted, since its last carriers may belong to the host, and stay near the defect only in so small a cell. But it may be a real state of the defect.", "At each structure's end our DFT code searched for a lower electronic state, with the net spin free. The atoms were held in that search, so it can miss a state that is lower only once they have moved. For the states that count it found none more than 0.03 eV lower.", "With r²SCAN+rVV10, VASP also relaxed the states that are stable or nearly so in a larger supercell, of 95 atoms whose images lie 15.2 Å apart, and corrected them likewise. That changed their energies by +0.07 eV at +1 and +0.02 eV at 0. In that cell they and the perfect crystal were last relaxed with four k-points in place of one, which by itself changed their energies by up to 0.02 eV, except that a state with a trapped or a widely spread carrier kept one, and takes that change from a state without it. HSE06 wasn't run in that cell, and its energies at those charges are given the same changes. Any other charge takes the change of the nearest one that was repeated.", "As the Fermi level rises through the gap, the defect's charge seems to go from +2 to +1, then 0. (+2/+1) isn't settled, and came out 0.01 eV above the valence-band top and 0.85 eV below the conduction-band bottom. (+1/0) isn't settled, and came out 0.08 eV above the valence-band top and 0.78 eV below the conduction-band bottom. No negative state was found to be stable in the gap.", "Counting from the valence-band top, the study from r²SCAN+rVV10's energies, in HSE06's gap of 0.84 eV on r²SCAN's structure, has no level in the gap.", "At a charge of +2, with two unpaired electrons, it has 6 Te at 2.84 to 2.87 Å and 2 Bi at 3.34 Å. At a charge of +1, with one unpaired electron and 36% of the atoms' spin on one Pd, it has 6 Te at 2.83 to 2.93 Å and 2 Bi at 3.27 Å. At a charge of 0, it has 4 Te at 2.67 to 2.79 Å and 3 Bi at 2.95 to 3.13 Å.", "The defect's own relaxation in HSE06 gained 0.05 eV at +4, 0.04 eV at +3, 0.01 eV at +2, 0.01 eV at +1 and 0.00 eV at 0.", "Where Pd has a partly filled d or f shell, its levels are less sure, since its starting structures and spins come from semilocal functionals, and a hybrid too can misplace such a shell. No run was made at a negative charge, since the search stops where PBEsol shows no level of the defect's own for more electrons, so such a state isn't ruled out. That near the valence-band top, and at so high a charge, (+2/+1) may not lie in the gap at all, given the error of the correction for the cell's size."], "on DD-RSH-CAM": ["Our DFT code then relaxed the perfect cell and seven of the defect's structures in DD-RSH-CAM, on the same lattice but without dispersion forces. The perfect cell's atoms hardly moved. The valence-band top and the gap of 0.70 eV are DD-RSH-CAM's by our DFT code for the crystal's own cell, whose atoms were relaxed likewise, but on a k-mesh and with its symmetry kept. That hardly changed the gap. DD-RSH-CAM's share of exact exchange falls from 100% at short range to 4% at long range, which is the inverse of the crystal's electronic permittivity, and is half way between at 0.4 Å.", "A charge of +1 isn't counted, since its last carriers may belong to the host, and stay near the defect only in so small a cell. But it may be a real state of the defect.", "At each structure's end our DFT code searched for a lower electronic state, with the net spin free. The atoms were held in that search, so it can miss a state that is lower only once they have moved. For the states that count it found none more than 0.03 eV lower.", "With r²SCAN+rVV10, VASP also relaxed the states that are stable or nearly so in a larger supercell, of 95 atoms whose images lie 15.2 Å apart, and corrected them likewise. That changed their energies by +0.07 eV at +1 and +0.02 eV at 0. In that cell they and the perfect crystal were last relaxed with four k-points in place of one, which by itself changed their energies by up to 0.02 eV, except that a state with a trapped or a widely spread carrier kept one, and takes that change from a state without it. DD-RSH-CAM wasn't run in that cell, and its energies at those charges are given the same changes. Any other charge takes the change of the nearest one that was repeated.", "As the Fermi level rises through the gap, the defect's charge seems to go from +1 to 0. (+1/0) isn't settled, and came out 0.03 eV above the valence-band top and 0.67 eV below the conduction-band bottom. No negative state was found to be stable in the gap.", "Counting from the valence-band top, the study from r²SCAN+rVV10's energies, in HSE06's gap of 0.8 eV, has no level in the gap.", "At a charge of +1, with one unpaired electron and 43% of the atoms' spin on one Pd, it has 6 Te at 2.84 to 2.93 Å and 2 Bi at 3.27 Å. At a charge of 0, it has 4 Te at 2.66 to 2.77 Å and 3 Bi at 2.95 to 3.14 Å.", "The defect's own relaxation in DD-RSH-CAM gained 0.01 eV at +4, 0.01 eV at +3, 0.01 eV at +2, 0.01 eV at +1 and 0.01 eV at 0.", "Where Pd has a partly filled d or f shell, its levels are less sure, since its starting structures and spins come from semilocal functionals, and a hybrid too can misplace such a shell. No run was made at a negative charge, since the search stops where PBEsol shows no level of the defect's own for more electrons, so such a state isn't ruled out."]}, "run_times": ["HSE06 single point, with a search for lower states, in our DFT code (50 atoms): 1,042 s on 8 vCPUs (Intel Xeon).", "HSE06 relaxation, with a search for lower states, in our DFT code, 8 runs (50 to 51 atoms): 452 to 3,618 s each on 8 vCPUs (AMD EPYC, Intel Xeon).", "HSE06 band edges of the host in our DFT code, 2 runs (5 atoms): 12 to 23 s each on 16 vCPUs (AMD EPYC, Intel Xeon).", "HSE06 relaxation of the host's own cell in our DFT code (5 atoms): 56 s on 8 vCPUs (Intel Xeon).", "DD-RSH-CAM single point, with a search for lower states, in our DFT code (50 atoms): 751 s on 8 vCPUs (Intel Xeon).", "DD-RSH-CAM relaxation, with a search for lower states, in our DFT code, 8 runs (50 to 51 atoms): 378 to 2,875 s each on 8 vCPUs (AMD EPYC, Intel Xeon).", "DD-RSH-CAM band edges of the host in our DFT code (5 atoms): 26 s on 16 vCPUs (Intel Xeon).", "DD-RSH-CAM relaxation of the host's own cell in our DFT code (5 atoms): 15 s on 8 vCPUs (AMD EPYC).", "HSE06 single point of a reference in our DFT code (1 atoms): 12 s on 8 vCPUs (AMD EPYC).", "r²SCAN+rVV10 single point, with a search for lower states, in our DFT code, 2 runs (50 to 51 atoms): 53 to 145 s each on 8 vCPUs (AMD EPYC, Intel Xeon).", "r²SCAN+rVV10 single point of a reference in our DFT code (1 atoms): 4 s on 8 vCPUs (Intel Xeon)."]}